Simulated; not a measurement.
{"step": "BN* → B* + N*", "face": "C54-TiSi₂(111)", "about": "Part of a survey of atoms and small clusters of C, B, Si and P, some with N or O, which a precursor or co-reactant might leave in the thermal atomic layer deposition of TiSi2 on itself. The slab was cut from the crystal at rev-vdW-DF2's lattice (a = 4.805, b = 8.267, c = 8.541 Å), and is 6.9 Å thick, with its lowest 42% of atoms held and Si outermost. In rev-vdW-DF2 it had the lowest surface energy of 26 endings of 9 low-index faces that aren't polar, each in its smallest cell, at chemical potentials midway between those of the film's equilibria with its two neighbouring solids. In rev-vdW-DF2's tests of this slab with Cl, CO and an adatom, a finer k-mesh than the energies' moved an energy of adsorption by up to 0.01 eV (1.1%), a wider cell (where the site was the same) by 0.006 eV (0.5%), and more held layers by 0.04 eV (3.5%), where the percentages are of those energies' mean size. The film is taken to be this form of the crystal, though it may grow in another, or be amorphous.", "method": "Plane-wave PAW DFT in our DFT code. rev-vdW-DF2 made the structures and vibrations, from starts that learned potentials proposed, and r²SCAN+rVV10, optB88-vdW and RPBE are single points on those structures. optB88-vdW is close kin to rev-vdW-DF2, so their agreement shows little, and RPBE has no dispersion, so it binds large fragments too weakly. A star marks what is adsorbed. Each fragment is alone in its cell on a clean face, where a film that grows is crowded and rough. Energies are electronic, with no zero-point energy unless they say so. The slab is Ti24Si48, with its lowest 30 atoms held, in a cell of 1.36 nm² by 20 Å, with a dipole correction. Its k-mesh is 2×2 shifted for structures and 3×3 for energies, which are extrapolated from a Gaussian smearing of 0.2 eV. Each energy had a search for lower electronic states. rev-vdW-DF2's also tested for a magnet, and the other methods have spin only where it found one. Wavenumbers are with the slab held still, so by the reduced mass the stretch of a bond to one of its atoms is too low, by up to about half where that atom is much the lighter. Reactants and products are each at their lowest found, and apart, from runs that aren't among those timed here. Atoms count as bonded within 1.22 times the sum of their covalent radii plus 0.1 Å, and hollows of different stacking aren't told apart.", "search": "The learned potential PET-MAD began 18 scans and 40 guesses with the bonds half made, and refined the lowest, which it also tried at 24 other places. Another learned potential climbed from 32 copies of the lowest tops. DFT tried 3 of the lowest paths, and a lower one may exist. Moves between sites and conformers are taken to be faster than the step. One calculator jumped between all these structures, which is the likely cause of any warning on its trajectory's energy.", "known_errors": ["Against 15 barriers of small molecules on Ru, Rh, Ir and NiAl, derived from measurements (three are those of functionals that match molecular beams, one of them RPBE), the mean absolute error was 0.41 eV (46% of the mean size) in rev-vdW-DF2, 0.50 (55%) in r²SCAN+rVV10, 0.35 (39%) in optB88-vdW and 0.16 (18%) in RPBE. On average rev-vdW-DF2 put the 7 from the gas 0.56 eV (77%) too low, the 5 splittings on the surface 0.29 eV (31%) too low and the 3 recombinations 0.28 eV (22%) too high. In rev-vdW-DF2, 29 differences between them of over 0.2 eV (0.87 on average) were 58% off, and 86% had the right sign. So rev-vdW-DF2 missed our pass mark (0.2 eV and 25%, with differences under 50% off and 85% right in sign). RPBE met it. Trends between faces are barely tested. No measured case had a halogen, a precursor or a large ligand, or was on Mo or a silicide.", "No measured case had B, Si, P, a bare cluster or a C–C scission, and the error in an energy of formation grows with each atom.", "A random 162 steps were searched again on PET-MAD alone, about three times as hard and from another seed. In rev-vdW-DF2 its top was over 0.1 eV lower (about 14% of a typical barrier) in 24, and that much higher in 11. Only 10 of the lower ones were converged saddles that lead to the products, and those were at most 0.5 eV lower.", "As a test of the program alone, VASP made r²SCAN+rVV10 single points on the same structures for 1099 steps of smaller fragments without spin. Its barriers differed from our DFT code's by a mean 0.004 eV (0.6% of their mean size), and by at most 0.03."], "outcome": "The top is a saddle that was converged on DFT's forces, with a negative curvature along its mode. DFT relaxations from its two sides gave the structures before and after it. Those could stop at 0.05 eV/Å, so either may be a shelf and no true minimum.", "top_above_the_reactants_eV": {"rev-vdW-DF2": 1.35, "r²SCAN+rVV10": 1.44, "optB88-vdW": 1.28, "RPBE": 1.35, "range": "0.16 eV, 12% of their mean size (0.16 eV without RPBE)"}, "reaction_energy_eV": {"rev-vdW-DF2": -0.1, "r²SCAN+rVV10": -0.11, "optB88-vdW": -0.16, "RPBE": -0.08, "range": "0.08 eV, 71% of their mean size (0.06 eV without RPBE)", "signs": "agree"}, "rates": {"about": "By transition-state theory, at kT/h over the highest in free energy of the top and the two sides, with no tunnelling, diffusion or count of equivalent paths. Where two fragments meet, a constant is per site, and is to be multiplied by both coverages. The adsorbate's atoms vibrate harmonically on a rigid slab, with imaginary modes and those under 50 cm⁻¹ raised to that, which understates the entropy of what is loosely bound.", "°C": [200, 300, 400], "forward": {"rev-vdW-DF2_zero_point_change_to_the_top_eV": -0.05, "rev-vdW-DF2_prefactor_over_the_top_at_300_°C_per_s": "9.9e+12", "log10_rate_constant_per_s": {"rev-vdW-DF2": [-0.9, 1.6, 3.3], "r²SCAN+rVV10": [-1.8, 0.8, 2.7], "optB88-vdW": [-0.1, 2.3, 3.9], "RPBE": [-0.9, 1.6, 3.3], "range": [1.7, 1.5, 1.2], "range_without_RPBE": [1.7, 1.5, 1.2]}}, "backward": {"rev-vdW-DF2_zero_point_change_to_the_top_eV": -0.05, "rev-vdW-DF2_prefactor_over_the_top_at_300_°C_per_s": "1.3e+13", "log10_rate_constant_per_s": {"rev-vdW-DF2": [-1.8, 0.8, 2.7], "r²SCAN+rVV10": [-2.9, -0.1, 1.9], "optB88-vdW": [-1.7, 0.9, 2.8], "RPBE": [-1.7, 0.9, 2.8], "range": [1.2, 1.0, 0.9], "range_without_RPBE": [1.2, 1.0, 0.9]}}}, "in_rev-vdW-DF2": {"apart": {"BN*": "B to 2 Si and 3 Ti; N to 1 Si and 2 Ti", "B*": "B to 3 Si and 2 Ti", "N*": "N to 2 Si and 2 Ti"}, "along_the_path": {"before": {"eV_against_the_top_on_the_structures_mesh": -1.24, "parting_B1–N2_Å": 1.48, "bonded": "B to 3 Si and 2 Ti; N to 2 Si and 2 Ti"}, "top": {"eV_against_the_top_on_the_structures_mesh": 0.0, "parting_B1–N2_Å": 2.39, "bonded": "B to 2 Si and 2 Ti; N to 2 Si and 2 Ti"}, "after": {"eV_against_the_top_on_the_structures_mesh": -0.07, "parting_B1–N2_Å": 2.77, "bonded": "B to 2 Si and 2 Ti; N to 2 Si and 2 Ti"}}, "at_the_top": {"bonds_to_the_slab_Å": {"B1–Si(s)": [1.97, 1.99], "B1–Ti(s)": [2.2, 2.56], "N2–Si(s)": [1.76, 1.77], "N2–Ti(s)": [2.16, 2.23]}, "bader_charge_e": -3.41, "bader_charges_e": {"B1": -1.38, "N2": -2.03}, "work_function_eV": {"clean": 4.68, "with_it": 4.71}, "d_band_centre_of_the_bonded_atoms_when_clean_eV": 1.1, "largest_move_of_a_slab_atom_Å": 0.77, "wavenumbers_cm-1": "255i 211 331 410 668 730", "structure_Å": "B1 0.00 0.00 0.28; N2 -2.37 -0.01 -0.01; Ti(s) -1.28 0.61 -1.85; Ti(s) 1.72 -0.12 -1.08; Si(s) 0.30 1.93 0.04; Si(s) 0.28 -1.97 0.12; Ti(s) -4.27 -0.14 -1.04; Si(s) -2.23 -1.64 -0.66; Si(s) -2.77 1.70 0.20"}}, "notes_on_the_results": {"doubts": ["BN* moves an atom of the slab by 1.19 Å, so it doesn't simply lie on the face as that was cut.", "B* moves an atom of the slab by 1.21 Å, so it doesn't simply lie on the face as that was cut.", "The top moves an atom of the slab by 0.77 Å, so it doesn't simply lie on the face as that was cut."]}, "run_times": ["a search for a fragment's poses with the learned potential PET-MAD (74 atoms): 92 s on 16 vCPUs (AMD EPYC).", "a search for a step's saddles with the learned potential PET-MAD (74 atoms): 265 s on 16 vCPUs (AMD EPYC).", "rev-vdW-DF2 search for a saddle and its ends in our DFT code, with the learned potential PET-MAD choosing the steps (74 atoms): 638 s on 16 vCPUs (AMD EPYC).", "rev-vdW-DF2 relaxation of a slab in our DFT code (72 atoms): 25 s on 16 vCPUs (AMD EPYC).", "rev-vdW-DF2 single point on a slab in our DFT code, with a search for lower electronic states, 3 runs (72 to 74 atoms): 29 to 598 s each on 16 vCPUs (AMD EPYC, Intel Xeon).", "r²SCAN+rVV10 single point on a slab in our DFT code, with a search for lower electronic states, 2 runs (72 to 74 atoms): 90 to 221 s each on 16 vCPUs (AMD EPYC, Intel Xeon).", "optB88-vdW single point on a slab in our DFT code, with a search for lower electronic states, 2 runs (72 to 74 atoms): 30 to 35 s each on 16 vCPUs (AMD EPYC).", "RPBE single point on a slab in our DFT code, with a search for lower electronic states, 2 runs (72 to 74 atoms): 22 to 27 s each on 16 vCPUs (AMD EPYC).", "searches for saddles and their ends with a learned potential, and not DFT (74 atoms): 22 s on one shared H100.", "rev-vdW-DF2 force constants of an adsorbate by finite differences in our DFT code (74 atoms): 368 s on 16 vCPUs (Intel Xeon)."]}